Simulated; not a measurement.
{"formula": "RuS2", "space_group": "Pnnm", "property": "effective masses", "method": {"name": "r²SCAN without spin–orbit coupling or phonons, as the bare bands' conductivity masses, averaged over each edge's carriers at 300 K", "program": "The DFT code and BoltzTraP2 26.3.1", "known_error": "We have no test on the edges of a gap that may lie between d levels, whose masses depend strongly on the functional."}, "notes": ["A carrier's mass is the harmonic mean over directions.", "The distance to the next band is the least at one k-point, among the states within 0.1 eV of the edge.", "Coordinates of k are in the reciprocal axes of the conventional cell."], "caution": "Some of these results are doubtful; see the notes after them.", "values": {"electron_mass_mₑ": 0.51, "electron_masses_by_direction_mₑ": {"along c": 0.38, "along a": 0.39, "along b": 1.4}, "electron_density_of_states_mass_mₑ": 0.58, "effective_density_of_conduction_states_at_300_K_per_cm3": 1.1e+19, "conduction_bottom_at": "Γ", "distance_to_the_next_conduction_band_eV": 1.23, "hole_mass_mₑ": 0.88, "hole_masses_by_direction_mₑ": {"along c": 0.78, "along a": 0.81, "along b": 1.1}, "hole_density_of_states_mass_mₑ": 6.0, "effective_density_of_valence_states_at_300_K_per_cm3": 3.7e+20, "valence_top_at": "near k = (0.01, 0.46, 0.24)", "distance_to_the_next_valence_band_eV": 0.0}, "structure": {"cell": {"a": 4.563, "b": 5.648, "c": 3.579}, "sites": [["Ru", "2a", 0, 0, 0], ["S", "4g", 0.1969, 0.3824, 0]], "relaxed_in": "r²SCAN", "starting_structure": "a calculated one from the Alexandria database"}, "ground_state": {"method": "r²SCAN", "program": "dft", "energy_above_hull_meV_per_atom": 31, "magnetic_order": "none"}, "notes_on_the_results": {"notes": ["HSE06 puts the valence top near k = (0.49, 0.02, 0.01), so the holes' masses may differ from these.", "The gap of these bands, 0.97 eV, is well under HSE06's with spin–orbit coupling, 1.73, but HSE06 can overstate the gaps of such compounds, so either may be the nearer.", "The remaining notes are on the crystal's structure and ground state.", "The crystal lies 31 meV per atom above another structure of this formula, a measured one (COD 9016356) in space group Pa-3.", "At its size, the gap in r²SCAN is typically 20 to 40% too narrow, by our tests, and can be under half the real one."]}, "run_times": {"this_property": ["r²SCAN single point with band energies, 6 runs (6 atoms, 240 k-points): from 6 s (bands at 1 k-point) to 14 s (bands at 320 k-points) on 4 vCPUs (AMD EPYC), summing to 59 s.", "BoltzTraP2, band interpolation and Boltzmann transport (6 atoms, 3 bands, 623 irreducible k-points): 7 s on 4 vCPUs (AMD EPYC).", "Together these used 4.4 vCPU-minutes."]}}